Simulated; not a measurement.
{"formula": "TiCo6Zn5", "space_group": "P2/m", "property": "relaxed structure and formation energy", "method": {"name": "r²SCAN", "program": "dft", "known_error": "On magnetic metals in our tests, it missed measured formation enthalpies by 0.08 eV per atom and volumes by 2% on average. Its competing phases and elements may have used any of our builds. Put on one zero, their energies agreed within 0.13 meV per atom in nine of ten, but about one magnetic run in fifty ended in another state."}, "notes": ["A learned potential took the relaxation's first steps, and DFT finished it. No distortion of lower symmetry was looked for, except any that an order of spins or orbitals brings, so the crystal may be unstable against one.", "The hull is built from a list of measured and predicted phases of these elements, in the same method. Most of those were relaxed by a learned potential and then loosely by DFT, which in a few left the potential's cell as it was.", "In our tests the cohesive energies of 22 transition metals missed by 0.4 eV per atom on average, and a compound carries its elements' errors in proportion.", "The states at the Fermi level are averaged over about 0.1 eV.", "A label such as Co1 counts that element's sites, in the structure's order.", "The formation energy is relative to ω-Ti (lower in r²SCAN than its usual form), ferromagnetic fcc Co (lower in r²SCAN than its usual form) and hcp Zn.", "Our list of phases has no other structure of this formula, so none was compared.", "r²SCAN puts the magnetic metals Cr, Fe and Co too low in energy beside many of their compounds, so one that has been made can seem unstable, most of all where that element is among its competing phases. In our tests, the formation energies of CoSb, Co₂P, Zr₂Co, HfCo₂, FeGe, FeSi and Cr₃Si lay about 0.1 to 0.2 eV per atom above measured ones, but those of Pt's alloys with Cr or Fe (CrPt₃, FePt, FePt₃ and Fe₃Pt) lay about as far below.", "r²SCAN can give a metal moments that are too large, or that the real one lacks, and can choose the wrong order."], "caution": "Some of these results are doubtful; see the notes after them.", "values": {"formation_energy_eV_per_atom": -0.028, "energy_above_hull_meV_per_atom": 100, "cohesive_energy_eV_per_atom": 3.39, "band_gap_eV": 0.0, "states_at_fermi_level_per_eV_per_atom": 0.44, "unenhanced_sommerfeld_coefficient_mJ_per_K2_per_mol_of_atoms": 1.04, "density_g_per_cm3": 8.29, "volume_Å3_per_atom": 12.16, "magnetic_order": "antiferromagnetic", "kind_of_order_is_decided_in_this_method": true, "net_moment_μB_per_formula_unit": 0.0, "dimensions_of_bonding": 3, "is_polar": false, "nearest_neighbours_Å": {"Co–Zn": 2.46, "Ti–Co": 2.54}, "neighbours": {"Ti": "8 Co at 2.54 Å and 6 Zn (2 at 2.77, 2 at 2.81 and 2 at 3.04 Å)", "Co1": "6 Zn (2 at 2.46, 2 at 2.48 and 2 at 2.50 Å), 2 Ti at 2.54 Å and 4 Co (1 at 2.71, 1 at 2.83 and 2 at 2.88 Å)", "Co2": "7 Zn at 2.50 to 2.56 Å, 1 Ti at 2.54 Å and 4 Co at 2.56 to 2.88 Å", "Zn1": "8 Co (4 at 2.50 and 4 at 2.56 Å), 2 Ti at 2.77 Å and 2 Zn at 2.81 Å", "Zn2": "8 Co at 2.48 to 2.55 Å, 3 Zn (1 at 2.71 and 2 at 2.77 Å) and 2 Ti at 2.81 and 3.04 Å", "Zn3": "8 Co at 2.46 to 2.56 Å and 4 Zn (1 at 2.70, 2 at 2.77 and 1 at 2.81 Å)"}, "lowest_mixture_of_other_formulas": [{"formula": "Co2Zn3", "space_group": "P4_132", "share_of_atoms": 0.556, "formation_energy_eV_per_atom": -0.069, "structure_is_from": "our own calculations"}, {"formula": "TiCo2Zn", "space_group": "Fm-3m", "share_of_atoms": 0.333, "formation_energy_eV_per_atom": -0.268, "structure_is_from": "the Materials Project"}, {"formula": "Co", "share_of_atoms": 0.111}], "energy_above_that_mixture_meV_per_atom": 100}, "structure": {"cell": {"a": 4.212, "b": 5.537, "c": 6.384, "beta": 101.41}, "sites": [["Ti", "1a", 0, 0, 0], ["Co", "2j", 0.5, 0.2555, 0], ["Co", "4o", 0.1432, 0.2458, 0.3407], ["Zn", "1b", 0, 0.5, 0], ["Zn", "2m", 0.3651, 0, 0.6763], ["Zn", "2n", 0.3591, 0.5, 0.6725]], "relaxed_in": "r²SCAN", "before_relaxation": {"source": "a calculated one from the Alexandria database", "space_group": "Cmmm", "cell": {"a": 4.072, "b": 12.201, "c": 5.792}, "sites": [["Ti", "2a", 0, 0, 0], ["Co", "4l", 0, 0.5, 0.2505], ["Co", "8n", 0, 0.1663, 0.2494], ["Zn", "2d", 0, 0, 0.5], ["Zn", "4i", 0, 0.3334, 0], ["Zn", "4j", 0, 0.3335, 0.5]]}}, "notes_on_the_results": {"notes": ["The crystal's relaxation began in space group Cmmm with 12 atoms in the primitive cell, and didn't keep that symmetry.", "The pattern of the opposed spins is in doubt, since the order that was lowest in rougher runs seems to lack a change of structure by which the ground state gained."]}, "run_times": {"relaxation_and_ground_state": ["The learned potential PET-OMat, first guess at the structure, which DFT may not use (12 atoms): 8 s on 4 vCPUs (AMD EPYC).", "r²SCAN single point (12 atoms, 72 k-points, spin-polarised): 64 s on 4 vCPUs (Intel Xeon).", "r²SCAN single point (12 atoms, 320 k-points, spin-polarised, light settings): 36 s on 16 vCPUs (AMD EPYC).", "r²SCAN relaxation, 11 runs (spin-polarised): from 24 s (12 atoms, 270 k-points, 7 steps) to 2.5 min (24 atoms, 150 k-points, 11 steps) on 16 vCPUs, summing to 14 min.", "r²SCAN single point, 2 runs (12 atoms): 14 s (320 k-points, light settings) and 18 s (72 k-points, spin-polarised) on 4 vCPUs (Intel Xeon).", "r²SCAN single point, 47 runs (spin-polarised): from 12 s (12 atoms, 320 k-points, light settings) to 1.8 min (24 atoms, 288 k-points) on 16 vCPUs, summing to 30 min.", "r²SCAN single point with band energies (24 atoms, 288 k-points, bands at 216 k-points, spin-polarised): 2.3 min on 16 vCPUs (AMD EPYC).", "Together these used 13 vCPU-hours."]}}